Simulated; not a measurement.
{"formula": "MgAu2Zn", "space_group": "I-4m2", "property": "optical response and colour of a metal", "method": {"name": "r²SCAN", "program": "dft", "known_error": "In our tests on 21 metals, its reflectance near 633 nm missed the measured one by 4 percentage points in the median, but by 19 to 28 in copper, TiN and AuAl₂, and in an earlier test by 38 in VN."}, "notes": ["The spectrum is that of independent particles, without local fields or spin–orbit coupling. The free electrons' damping isn't calculated, but taken as 0.1 eV. The transitions between bands are smeared by 0.1 eV, and their lifetimes, which would smooth peaks and dips, are left out.", "A reflectance is a flat surface's at normal incidence, and the colour is that of its mirror reflection in daylight. They and ε are means over polarisations. The film is free-standing and has that mean ε, and the sunlight is AM1.5G. The sphere is far smaller than the wavelength, and a value for a range is a mean over photon energy. The dip is the lowest clear local minimum from 390 to 750 nm, and its place is only rough.", "r²SCAN puts the filled d bands of Au too high, so any transitions from them begin too low, in a true metal by some tenths of an eV.", "The lowest plasmon is taken as the first energy at which ε₁ rises through zero with an ε₂ under 2, or under 5 if that zero is sharp."], "caution": "The crystal's structure or ground state is in some doubt; see the notes after the results.", "values": {"unscreened_plasma_energy_of_free_electrons_eV": 6.92, "least_unscreened_plasma_energy_over_polarisations_eV": 5.56, "polarisation_of_plasmon_and_onset": "across c", "lowest_plasmon_eV": null, "interband_onset_eV": null, "reflectance_percent": {"450 nm": 67, "550 nm": 71, "633 nm": 76, "650 nm": 76}, "permittivity_at_633_nm": {"ε1": -19, "ε2": 19}, "dip_in_reflectance": {"wavelength_nm": 460, "reflectance_percent": 66}, "interband_ε2": {"0.5 eV": 22, "0.75 eV": 17, "1 eV": 37, "1.25 eV": 64, "1.5 eV": 43, "2 eV": 18, "3 eV": 9.8, "5 eV": 3.7}, "plasmonic_quality_−ε1/ε2_at_633_nm": 1.0, "colour_CIELAB": {"L*": 88, "a*": 2, "b*": 3, "C*": 4}, "sunlight_absorbed_by_an_opaque_piece_percent": 26, "daylight_through_a_10_nm_film_percent": 22, "width_of_hyperbolic_range_eV": 0.05, "absorption_of_a_small_sphere_in_water_um2_per_um3": {"400 to 700 nm": 13, "700 to 1350 nm": 2.4}, "mean_interband_ε2_from_800_to_2500_nm": 38}, "structure": {"cell": {"a": 3.914, "c": 8.559}, "sites": [["Mg", "2a", 0, 0, 0], ["Au", "2b", 0, 0, 0.5], ["Au", "2c", 0, 0.5, 0.25], ["Zn", "2d", 0, 0.5, 0.75]], "relaxed_in": "r²SCAN", "starting_structure": "a calculated one from the Alexandria database"}, "ground_state": {"method": "r²SCAN", "program": "dft", "energy_above_hull_meV_per_atom": 22, "magnetic_order": "none"}, "notes_on_the_results": {"notes": ["The free electrons' plasma energy is 6.92 eV (7.5 across c and 5.6 along c). The plasmon is given for light polarised across c, where the crystal conducts best. That polarisation's ε₁ first rises through zero at 8.81 eV, but with an ε₂ of 2.4 that is too damped to count as a plasmon. With such a loss a zero counts only if its width is under a fifth of its energy, and this one's width is more than that energy. That polarisation has no plasmon up to 23 eV.", "Up to 8 eV, the mean ε₂ of the transitions between bands has a local peak of 65 at 1.2 eV. For light polarised across c, the ε₂ of the transitions between bands is already over 1 at 0.3 eV, the lowest energy that is looked at, so no onset is given.", "At 633 nm, depending on the polarisation, it reflects 77% across c and 73% along c, a contrast of 4 points.", "The absorption of a small sphere of it in water has no strong, clear peak between 0.5 and 5 eV, but rises to 122 μm² per μm³ by 5 eV. The sphere's plasmon needs ε₁ near −3.5 and a small ε₂.", "From 0.84 eV to 0.89 eV the crystal is hyperbolic: ε₁ is negative for one polarisation and positive for another, and in both larger in size than ε₂. The loss matters least at 0.87 eV, where ε is −37 + 31i across c and 27 + 21i along c. Its lower end is set by the positive ε₁, and just beyond it ε is 19 + 19i along c. Its upper end is set by the negative ε₁, and just beyond it ε is −31 + 32i across c.", "The remaining notes are on the crystal's structure and ground state.", "The crystal lies 22 meV per atom above another structure of this formula, one from OQMD in space group P6_3/mmc."]}, "run_times": {"this_property": ["r²SCAN single point with independent-particle optics (4 atoms, 972 k-points, 486-point k-mesh for the optics, 52 bands, k·p interpolation between the k-points): 42 s on 4 vCPUs (Intel Xeon)."]}}